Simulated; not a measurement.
{"formula": "AuAsTe2", "space_group": "P4/mmm", "property": "orbital make-up of the electronic states", "method": {"name": "r²SCAN+rVV10, with Löwdin's projections of the states", "program": "our DFT code", "known_error": "In our tests on 61 crystals, our DFT code and VASP agreed within 0.05 eV on a centre and 1 point on a share nine times in ten, but another choice of orbitals often changes a share by 10 to 60% of itself, and typically moves a centre by 0.1 eV, or by 0.3 for an early metal's d and 0.7 for a metal's p."}, "notes": ["Our DFT code projects the states on free atoms' orbitals, made orthogonal by Löwdin's method, and our own script averages over energy, so counts and shares are approximate.", "A shell's centre is the mean energy of the middle 80% of its filled states, over all its element's atoms, and its marks are the means around their 10% and 90% points. Its count includes its share of the bonds, so a formally empty shell has one too.", "Energies are from the Fermi level, and states are counted down to −12 eV, or −17 for As 4s, As 4p, Te 5s and Te 5p. A shell may have gaps between its marks, so its centre is a mean and needn't be a level. Weight in a distant band can pull a mark far out, and the centre too.", "Densities of states are of both spins, and are converged to about 5%, except beside narrow peaks and in dips. Those at the Fermi level are averaged over about 0.1 eV, so beside a steep edge they take in its tail.", "The rest of the states lies in shells that aren't named, such as most elements' outer s, or in no orbital, as between the atoms. Most metals' empty p shells aren't projected on, so their neighbours' counts and shares take in part of that weight.", "These states are calculated without spin–orbit coupling, which would split Au 5d and Te 5p."], "values": {"filled_shells": {"Au 5d": {"electrons_per_atom": 9.6, "centre_eV": -4.53, "lower_mark_eV": -5.8, "upper_mark_eV": -3.0}, "As 4s": {"electrons_per_atom": 1.9, "centre_eV": -10.9, "lower_mark_eV": -13.8, "upper_mark_eV": -4.7}, "As 4p": {"electrons_per_atom": 3.3, "centre_eV": -3.73, "lower_mark_eV": -9.2, "upper_mark_eV": -0.6}, "Te 5s": {"electrons_per_atom": 1.9, "centre_eV": -11.75, "lower_mark_eV": -13.6, "upper_mark_eV": -5.9}, "Te 5p": {"electrons_per_atom": 4.1, "centre_eV": -3.75, "lower_mark_eV": -7.0, "upper_mark_eV": -0.9}}, "states_at_the_fermi_level_per_eV_per_atom": 0.45, "mean_states_per_eV_per_atom_in_ranges_from_the_fermi_level": {"−1.5 to 0 eV": 0.47, "−0.3 to 0 eV": 0.47, "0 to 0.3 eV": 0.44, "0 to 1.5 eV": 0.43}, "shares_at_the_fermi_level_percent": {"Te 5p": 48, "As 4p": 27, "Au 5d": 10, "Te 5s": 4, "As 4s": 2, "the rest": 9}, "states_at_the_fermi_level_per_eV_per_atom_of_its_element": {"Au 5d": 0.18, "As 4s": 0.036, "As 4p": 0.49, "Te 5s": 0.038, "Te 5p": 0.43}}, "structure": {"cell": {"a": 4.098, "c": 5.759}, "sites": [["Au", "1a", 0, 0, 0], ["As", "1d", 0.5, 0.5, 0.5], ["Te", "1b", 0, 0, 0.5], ["Te", "1c", 0.5, 0.5, 0]], "relaxed_in": "r²SCAN+rVV10", "starting_structure": "a calculated one from the Alexandria database"}, "ground_state": {"method": "r²SCAN+rVV10", "program": "our DFT code", "energy_above_hull_meV_per_atom": 80, "magnetic_order": "none"}, "notes_on_the_results": {"notes": ["Within 1.5 eV of the Fermi level the density of states, per eV and atom and averaged over about 0.1 eV, is highest (0.58) at +1.25 eV. Within 1.5 eV of the Fermi level it is lowest (0.28) at +0.80 eV."]}, "run_times": {"this_property": ["Our DFT code, r²SCAN+rVV10 single point with density of states (4 atoms, 486 k-points, 3,072-point k-mesh for the density of states): 41 s on 4 vCPUs (Intel Xeon)."]}}